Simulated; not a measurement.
{"series": "WCl*, on the clean faces of conductors", "what_changes": "the face", "about": "These values are gathered from the members' own records, and the series may have further members that aren't given here. A pair of members is compared in the methods that have both. The methods disagree on it if two put it in opposite orders, each by more than any stated margin, and it's otherwise too close to tell if one is within that margin. Signs are counted likewise. A percentage is null where the mean size is within the margin. Agreement between methods doesn't show that they're right.", "quantities": [{"quantity": "the energy of W(solid) + HCl(g) → WCl* + 0.5 H2(g), in eV", "methods_and_checks": ["Plane-wave PAW DFT. rev-vdW-DF2 made the structures and vibrations, from starts that learned potentials proposed, and r²SCAN+rVV10, optB88-vdW and RPBE are single points on those structures. optB88-vdW is close kin to rev-vdW-DF2, so their agreement shows little, and RPBE has no dispersion, so it binds large fragments too weakly. A star marks what is adsorbed. Each fragment is alone in its cell on a clean face, where a film that grows is crowded and rough. Energies are electronic, with no zero-point energy unless they say so. Against 9 binding energies of H, O and small molecules on Ru, Rh and Ir, derived from measurements, the mean absolute error was 0.33 eV (29% of the mean size) in rev-vdW-DF2, 0.49 (43%) in r²SCAN+rVV10, 0.33 (29%) in optB88-vdW and 0.29 (25%) in RPBE. In rev-vdW-DF2, all of them were too strong. RPBE's error is mostly that of NH₃ and two alkanes, which it binds too weakly or not at all. In rev-vdW-DF2, 7 differences between them of over 0.2 eV (0.61 on average) were 25% off, and 100% had the right sign. So rev-vdW-DF2 missed our pass mark (0.2 eV and 25%, with differences under 50% off and 85% right in sign). Trends between faces are barely tested. No measured case had a halogen, a precursor or a large ligand, or was on Mo or a compound. In all 26 whole reactions that were checked against tabulated enthalpies (of metal halides, carbonyls and RuO₄), all four methods put the way from the gaseous precursor to the film too far uphill, by a mean 1.6 to 1.9 eV a molecule (47% to 57% of the mean size). Their spread doesn't show this error, and how it's shared among the steps is unknown."], "members": [{"member": "W(110)", "note": "In DFT 1 of its 5 starts didn't stay whole, and the lowest of those became W* + Cl*, so this minimum may be a high and short-lived one, whose energy is no guide to how strongly the face binds it.", "rev-vdW-DF2": -0.66, "r²SCAN+rVV10": -0.78, "optB88-vdW": -0.79, "RPBE": -0.59}, {"member": "tetragonal WSi₂(112)", "rev-vdW-DF2": -1.04, "r²SCAN+rVV10": -1.15, "optB88-vdW": -1.11, "RPBE": -0.97}], "agreement": {"margin": 0.05, "all methods but RPBE": {"on_each_member's_sign": {"agree": 2, "disagree": 0}, "on_each_pair's_order": {"agree": 1, "disagree": 0}}, "all methods": {"on_each_member's_sign": {"agree": 2, "disagree": 0}, "on_each_pair's_order": {"agree": 1, "disagree": 0}}, "r²SCAN+rVV10 against rev-vdW-DF2": {"on_each_member's_sign": {"agree": 2, "disagree": 0}, "on_each_pair's_order": {"agree": 1, "disagree": 0}, "mean_difference": -0.115, "mean_absolute_difference_as_percent_of_the_mean_size": 13.5, "mean_absolute_difference_in_changes_between_members_as_percent_of_their_mean_size": 2.6}, "optB88-vdW against rev-vdW-DF2": {"on_each_member's_sign": {"agree": 2, "disagree": 0}, "on_each_pair's_order": {"agree": 1, "disagree": 0}, "mean_difference": -0.1, "mean_absolute_difference_as_percent_of_the_mean_size": 11.8, "mean_absolute_difference_in_changes_between_members_as_percent_of_their_mean_size": 15.8}, "RPBE against rev-vdW-DF2": {"on_each_member's_sign": {"agree": 2, "disagree": 0}, "on_each_pair's_order": {"agree": 1, "disagree": 0}, "mean_difference": 0.07, "mean_absolute_difference_as_percent_of_the_mean_size": 8.2, "mean_absolute_difference_in_changes_between_members_as_percent_of_their_mean_size": 0.0}}}]}